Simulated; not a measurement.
{"formula": "Li3TaO4", "space_group": "C2/c", "property": "point defect", "of": {"defect": "Ti on Ta's site"}, "method": {"name": "r²SCAN supercell at one k-point, searched from several starting structures in PBEsol, corrected for its size, and set against HSE06's band edges", "program": "VASP 6.6.1, with our DFT code for the band edges and the permittivity, and pydefect 0.10.1 for the correction", "known_error": "Twenty-four acceptors' levels were 0.26 eV from measured ones on average, and mostly too deep, and localised holes were up to 0.8 eV too deep; formation energies were 0.5 eV off for Schottky and Frenkel pairs, nearly all in halides, and a like calculation of neutral oxygen vacancies was 0.8 eV off."}, "notes": ["Charges from +3 to −2 were calculated, in a supercell of 128 atoms whose images lie 9.3 Å apart. There, at one mean-value k-point, away from Γ, VASP relaxed 15 defect structures with PBEsol, and then, with r²SCAN, the best at each charge that the defect held. A relaxation stops, often at its first step in the second functional, once it is predicted to gain under 4 meV more in the first or 8 meV in the second, and that gain is counted. One that runs out of steps may have up to 50 meV left. The size correction (after Kumagai and Oba) uses a static permittivity of 14 to 21 by axis.", "Where Ti has a partly filled d or f shell, its levels are less sure, since r²SCAN misplaces such a shell.", "The remaining notes are on the crystal's structure and ground state.", "In a wide-gap oxide of Ti, V, Nb, Ta, Mo or W, the gap in r²SCAN is typically 0 to 15% below the measured edge of absorption, by our tests."], "caution": "Some of these results are doubtful; see the notes after them.", "structure": {"cell": {"a": 8.478, "b": 8.494, "c": 9.28, "beta": 117.06}, "sites": [["Li", "8f", 0.0413, 0.1023, 0.1251], ["Li", "8f", 0.1809, 0.3767, 0.3637], ["Li", "8f", 0.1869, 0.1186, 0.8862], ["Ta", "8f", 0.0796, 0.3583, 0.6248], ["O", "8f", 0.0578, 0.3904, 0.1126], ["O", "8f", 0.0606, 0.1372, 0.6179], ["O", "8f", 0.1657, 0.3762, 0.8625], ["O", "8f", 0.1956, 0.1249, 0.3678]], "relaxed_in": "r²SCAN", "starting_structure": "a measured one from the Crystallography Open Database"}, "values": {"host_band_gap_eV": 6.21, "stable_charges": [1, 0, -1, -2], "further_charges_may_be_stable": true, "transition_levels": [{"charges": "+1/0", "above_valence_band_eV": null, "below_conduction_band_eV": null}, {"charges": "0/-1", "above_valence_band_eV": 1.42, "below_conduction_band_eV": 4.79, "kind": "hole localised at the defect"}, {"charges": "-1/-2", "above_valence_band_eV": 5.73, "below_conduction_band_eV": 0.48}], "formation_energy_with_fermi_level_at_valence_band_top_eV": {"+1": 0.42, "0": 1.28, "-1": 2.7, "-2": 8.43}, "formation_energy_with_fermi_level_in_mid_gap_eV": -0.41, "growth_for_these_energies": {"favours_the_defect": "most", "chemical_potentials_from_elements_at_0_K_eV": {"Ti": -8.69, "Ta": -9.42}, "in_equilibrium_with": ["O₂ gas at 1000 K and 1 bar", "solid Li₈Ta₂O₉ (structure by analogy)", "solid Li₂TiO₃ from the Materials Project"]}, "unpaired_electrons": {"+1": 0, "0": 1, "-1": 0, "-2": 1}, "capture_of_a_carrier": {"charge_before": 0, "captures": "electron", "zero_phonon_line_eV": 4.79, "relaxation_energy_eV": 1.6, "mean_phonon_energy_meV": 65, "huang_rhys_factor": 24.5, "classical_barrier_to_nonradiative_capture_eV": 1.6, "emission_peak_if_radiative_eV": 3.2, "emission_width_at_300_K_eV": 0.82}}, "ground_state": {"method": "r²SCAN", "program": "our DFT code", "energy_above_hull_meV_per_atom": 0, "magnetic_order": "none"}, "notes_on_the_results": {"notes": ["Aligned by the mean electrostatic potential, HSE06's valence-band top lies 0.76 eV below r²SCAN's, and its conduction-band bottom 0.32 eV above r²SCAN's, whose gap is 5.13 eV with the supercell's settings. These values leave out spin–orbit coupling, which narrows the ground state's gap by 0.05 eV. Unless it is said below, a deep level stays put while those edges move, so its depth changes by that edge's shift.", "The level (+1/0) isn't settled, since if the localised hole comes out too deep, it comes out too near the valence band. The crossing (+1/−1) doesn't depend on that, and lies 1.14 eV above the valence-band top. At the level (0/−1) the hole is localised on a single O (one with 5 Li and 1 Ti neighbours). Its energy is taken from the orbital that it empties, in the distorted cell with that orbital filled, since r²SCAN would spread it out, and moves with the valence-band top from r²SCAN to HSE06.", "At a charge of −1, it has 6 O at 1.82 to 2.20 Å, where Ta had 6 O at 1.88 to 2.14 Å. At a charge of −2, with one unpaired electron and 71% of the atoms' spin on one Ti, it has 6 O at 1.87 to 2.22 Å, where Ta had 6 O at 1.88 to 2.14 Å. At a charge of +1, it has 6 O at 1.89 to 1.96 Å, where Ta had 6 O at 1.88 to 2.14 Å, and lies 0.5 Å off the site. At a charge of +2, with one unpaired electron and 83% of the atoms' spin on two O, it has 6 O at 1.84 to 2.07 Å, where Ta had 6 O at 1.88 to 2.14 Å, and lies 0.5 Å off the site, and 2 O atoms have moved 0.8 Å off their sites. At a charge of 0 the defect has the localised hole. 76% of its orbital is on one O, with 6% on another O nearby. The first O's bond to Ti, of 1.82 Å, lengthens by 0.26 Å, and its 5 bonds to Li, of 2.01 to 2.13 Å, lengthen by between 0.02 and 0.19 Å.", "At a charge of 0 the defect can capture an electron from the conduction-band bottom, which frees 4.79 eV. The atoms then move, by 2.2 amu^½ Å in mass-weighted distance, and give 1.60 eV to phonons, so the emission peaks at 3.20 eV. Of that relaxation, 0.41 eV is the correction for the cell's size, mostly for the ions' polarisation beyond it. The motion and its forces are only those within the cell. By the forces that set off that motion, the phonons' mean energy is 65 meV, and so the Huang–Rhys factor is 24. That makes the band 0.76 eV wide at half its height in the cold, and 0.82 eV at 300 K. The two states' parabolas cross 1.6 eV up, which is the classical barrier to capture without light. Any error in HSE06's gap passes into these energies. Stiff modes rule the phonons' mean energy, so the Huang–Rhys factor is a lower bound. The electron is taken from its band's edge, though by this method it first traps itself in this crystal, by 1.01 eV, which would lower the zero-phonon line by as much. In our tests in GaN, this method's emission peaks were 0.15 to 0.9 eV too low.", "At a charge of +2 the last hole lies on the host, is repelled by the defect, and is bound by less than the valence-band top moves from r²SCAN to HSE06, so that charge isn't counted. By this method a hole also traps itself in the perfect crystal, by 0.82 eV, so no more than the rest of its depth binds it to the defect. Whether a charge more positive than +1 is stable isn't known, since that turns on an energy that this method can't give.", "These numbers aren't settled, and are only for information. With the Fermi level at the valence-band top, the formation energy came out at −0.34 eV at a charge of +2. Counted from the valence-band top, the runs put the level (+2/+1) at 0.76 eV and the level (+1/0) at 0.86 eV.", "O₂ is taken as no richer than at 1000 K and 1 bar, and all else is at 0 K. With the Fermi level less than 3.51 eV below the conduction-band bottom its energy is below zero, so it would form until it had pushed the Fermi level back.", "By this method, the last electron at a charge of −2 is bound hardly more deeply, if at all, than one that traps itself in the perfect crystal, which gains 1.01 eV with its self-interaction avoided. So it may belong or pass to the host, and that charge may not be stable. The charge 0 is stable by only 0.28 eV, which is within this method's error, so it may not be stable at all. This Ti has no valence electron left to give once the defect's charge is −1, so at +1 the further holes are on the host's atoms, some of which may have formed a new bond. Only the nearest neighbours are listed, so longer bonds may be left out. In such a compound of Ta, HSE06's gap may be too wide as well as too narrow, and the levels' depths err with it. The edges' error also passes into the formation energies of charged states, and of those with a shallow or localised carrier."]}, "run_times": {"this_property": ["Our DFT code, r²SCAN single point (32 atoms, 32 k-points): 11 s on 4 vCPUs (AMD EPYC).", "Our DFT code, HSE06 single point with band energies (32 atoms, 18 k-points, bands at 3 k-points): 64 s on 16 vCPUs (AMD EPYC).", "Our DFT code, r²SCAN single point with band energies (32 atoms, 72 k-points, bands at 4 k-points): 7 s on 16 vCPUs (AMD EPYC).", "Our DFT code, r²SCAN DFPT Γ-point phonons, permittivity and Born charges with their ground state (32 atoms, 32 k-points, further k-points of its own for the field's response): 52 s on 16 vCPUs (AMD EPYC).", "pydefect, finite-size charge corrections, 26 runs: 2 to 7 s each on 4 vCPUs, summing to 91 s.", "Its runs, timed or not, include those on the perfect crystal, and any on an element, but not those behind its hull of competing phases."]}}